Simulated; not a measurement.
{"formula": "YPtGa3", "space_group": "I4mm", "property": "Bader charges", "method": {"name": "r²SCAN, with Bader's analysis of the density", "program": "our DFT code", "known_error": "In our tests on over 100 crystals, our DFT code's and VASP's mean charges of an element differed by 0.01 e in the median, and by about 0.3 e at most, in perchlorates, where our DFT code's match a calculation with all the electrons."}, "notes": ["Sites are numbered by element in the order of the structure's list, and are given only where an element's atoms differ by 0.05 e or more.", "A Bader charge is not an oxidation state: in a salt it's usually smaller, and in an alloy it also counts how the atoms share the space.", "Our own script averages the atoms' charges, and gives any maximum of the density on a bond between two like atoms of a non-metal or metalloid to those atoms.", "Electrons between the atoms, as in an electride, count as an atom's unless the density has a maximum there.", "The values leave out spin–orbit coupling."], "structure": {"cell": {"a": 4.196, "c": 10.653}, "sites": [["Y", "2a", 0, 0, 0], ["Pt", "2a", 0, 0, 0.3637], ["Ga", "2a", 0, 0, 0.5903], ["Ga", "4b", 0, 0.5, 0.239]], "relaxed_in": "r²SCAN", "starting_structure": "a calculated one from the Alexandria database"}, "values": {"mean_charges_e": {"Y": 1.76, "Pt": -1.64, "Ga": -0.04}, "charges_of_unlike_sites_e": {"Ga1": -0.42, "Ga2": 0.15}, "mean_basin_volumes_Å3": {"Y": 16.4, "Pt": 26.0, "Ga": 17.1}}, "ground_state": {"method": "r²SCAN", "program": "our DFT code", "energy_above_hull_meV_per_atom": 13, "magnetic_order": "none"}, "run_times": {"this_property": ["Our DFT code, r²SCAN single point with Bader charges (5 atoms, 972 k-points): 24 s on 4 vCPUs (Intel Xeon)."]}}